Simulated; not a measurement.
{"formula": "FeRu2O6", "space_group": "P4_2/mnm", "property": "orbital make-up of the electronic states", "method": {"name": "r²SCAN+U (U = 2.5 eV on Fe), with Löwdin's projections of the states", "program": "our DFT code", "known_error": "In our tests on eleven compounds of Cr to Ni, VASP's U, which acts on other orbitals than our DFT code's, gave the d states 1 to 9 points more of the valence edge, in one made the lowest empty state another band's, and moved the d states' centre up by up to 0.4 eV and the anion's p down by up to 0.6 in the five where those were compared, while another choice of orbitals often changes a share by 10 to 60% of itself."}, "notes": ["Our DFT code projects the states on free atoms' orbitals, made orthogonal by Löwdin's method, and our own script averages over energy, so counts and shares are approximate.", "A shell's centre is the mean energy of the middle 80% of its filled states, over all its element's atoms, and its marks are the means around their 10% and 90% points. Its count includes its share of the bonds, so a formally empty shell has one too.", "What a shell has below the lowest energy that is counted, as in the 2s bands of N, O and F, is left out, so its count can be short.", "Energies are from the Fermi level, and states are counted down to −12 eV. A shell may have gaps between its marks, so its centre is a mean and needn't be a level. Weight in a distant band can pull a mark far out, and the centre too.", "The U lowers the filled states of the shell that it acts on and raises the empty ones, so these figures depend on its size.", "Densities of states are of both spins, and are converged to about 5%, except beside narrow peaks and in dips. Those at the Fermi level are averaged over about 0.1 eV, so beside a steep edge they take in its tail.", "The rest of the states lies in shells that aren't named, such as most elements' outer s, or in no orbital, as between the atoms. Most metals' empty p shells aren't projected on, so their neighbours' counts and shares take in part of that weight.", "The remaining notes are on the crystal's structure and ground state.", "r²SCAN+U can choose the wrong magnetic order, or give one to a crystal that really has none."], "caution": "The crystal's structure or ground state is in some doubt; see the notes after the results.", "structure": {"cell": {"a": 4.544, "c": 9.163}, "sites": [["Fe", "2a", 0, 0, 0], ["Ru", "4e", 0, 0, 0.3309], ["O", "4f", 0.3111, 0.3111, 0], ["O", "8j", 0.3001, 0.3001, 0.3307]], "relaxed_in": "r²SCAN+U (U = 2.5 eV on Fe)", "starting_structure": "a guess, made by putting other elements into another crystal's structure, and relaxing or resizing it with learned potentials"}, "values": {"filled_shells": {"Fe 3d": {"electrons_per_atom": 5.6, "centre_eV": -6.66, "lower_mark_eV": -8.2, "upper_mark_eV": -2.7}, "Ru 4d": {"electrons_per_atom": 5.7, "centre_eV": -4.05, "lower_mark_eV": -7.5, "upper_mark_eV": -0.6}, "O 2p": {"electrons_per_atom": 4.9, "centre_eV": -4.32, "lower_mark_eV": -7.3, "upper_mark_eV": -1.6}}, "states_at_the_fermi_level_per_eV_per_atom": 0.2, "mean_states_per_eV_per_atom_in_ranges_from_the_fermi_level": {"−1.5 to 0 eV": 0.45, "−0.3 to 0 eV": 0.29, "0 to 0.3 eV": 0.22, "0 to 1.5 eV": 0.38}, "shares_at_the_fermi_level_percent": {"Ru 4d": 60, "O 2p": 32, "Fe 3d": 5, "the rest": 3}, "states_at_the_fermi_level_per_eV_per_atom_of_its_element": {"Fe 3d": 0.087, "Ru 4d": 0.54, "O 2p": 0.095}}, "ground_state": {"method": "r²SCAN+U", "program": "our DFT code", "energy_above_hull_meV_per_atom": 0, "magnetic_order": "antiferromagnetic"}, "notes_on_the_results": {"notes": ["Within 1.5 eV of the Fermi level the density of states, per eV and atom and averaged over about 0.1 eV, is highest (0.77) at −1.00 eV. Within 1.5 eV of the Fermi level it is lowest (0.19) at +0.05 eV.", "The remaining notes are on the crystal's structure and ground state.", "The electrons with a U may settle in several states, and this is the lowest that a search found in this cell.", "The crystal comes out as a metal with its U, which suits insulators: a U favours moments, and an order of charges or orbitals that would open a gap can be missed.", "The ground state leaves out spin–orbit coupling, which is strong on Ru, and can change or remove the moments, and with them the order and any gap."]}, "run_times": {"this_property": ["Our DFT code, r²SCAN+U single point with density of states (18 atoms, 256 k-points, 1,575-point k-mesh for the density of states, spin-polarised): 70 s on 16 vCPUs (AMD EPYC)."]}}